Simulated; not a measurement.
{"formula": "CsTlV2Br8", "space_group": "R-3", "property": "effective masses", "method": {"name": "r²SCAN+U+rVV10 without spin–orbit coupling or phonons, as the bare bands' conductivity masses, averaged over each edge's carriers at 300 K", "program": "The DFT code and BoltzTraP2 26.3.1"}, "notes": ["A carrier's mass is the harmonic mean over directions.", "The distance to the next band is the least at one k-point, among the states within 0.1 eV of the edge.", "A density-of-states mass is that of one band with both spins which would hold as many carriers.", "Spin–orbit coupling on its heavy atoms can change the masses markedly.", "The moments are held in their order, which a real crystal may have lost at 300 K. Another order, even of nearly the same energy, can halve or double a heavy mass.", "These masses can depend strongly on the U, and with the same U two codes differed by a quarter in one of our tests. Real carriers in such a crystal may hop as small polarons, which are left out.", "Coordinates of k are in the reciprocal axes of the conventional cell.", "The remaining notes are on the crystal's structure and ground state.", "In our tests on five chlorides and bromides, the gap in r²SCAN with a U was up to 1.5 eV too narrow.", "r²SCAN+U+rVV10 can choose the wrong magnetic order, or give one to a crystal that really has none."], "caution": "Some of these results are doubtful; see the notes after them.", "structure": {"cell": {"a": 7.097, "c": 29.331}, "sites": [["Cs", "3a", 0, 0, 0], ["Tl", "3b", 0, 0, 0.5], ["V", "6c", 0, 0, 0.256], ["Br", "6c", 0, 0, 0.337], ["Br", "18f", -0.0079, 0.3815, 0.4376]], "relaxed_in": "r²SCAN+U+rVV10 (U = 1 eV on V)", "starting_structure": "a calculated one from the Alexandria database"}, "values": {"electron_mass_mₑ": 11, "electron_masses_by_direction_mₑ": {"in the ab plane": 11, "along c": 11}, "electron_density_of_states_mass_mₑ": 9.6, "effective_density_of_conduction_states_at_300_K_per_cm3": 7.5e+20, "conduction_bottom_at": "zone-boundary point k = (0, 0.5, 1)", "distance_to_the_next_conduction_band_of_its_spin_eV": 0.0, "distance_to_the_conduction_bottom_of_the_other_spin_eV": 0.92, "hole_mass_mₑ": 3.9, "hole_masses_by_direction_mₑ": {"in the ab plane": 3.0, "along c": 9.7}, "hole_density_of_states_mass_mₑ": 5.3, "effective_density_of_valence_states_at_300_K_per_cm3": 3e+20, "valence_top_at": "near k = (0.62, −0.29, 0.83)", "distance_to_the_next_valence_band_of_its_spin_eV": 0.07, "distance_to_the_valence_top_of_the_other_spin_eV": 0.9}, "ground_state": {"method": "r²SCAN+U+rVV10", "program": "dft", "energy_above_hull_meV_per_atom": 86, "magnetic_order": "ferromagnetic", "kind_of_order_is_decided_in_this_method": false}, "notes_on_the_results": {"notes": ["The remaining notes are on the crystal's structure and ground state.", "The magnetic order is undecided, since the lowest states are too close to rank with confidence.", "The gap depends on the order: in r²SCAN+U+rVV10 and on the same k-points, another state, with opposed spins and no net moment, has a gap that is 0.17 eV wider."], "on_the_method": {"known_error": "We have no test on magnets or on bands as narrow as its electrons' and holes', whose masses depend strongly on the functional and the U, and whose real carriers often hop as small polarons."}}, "run_times": {"this_property": ["r²SCAN+U+rVV10 single point with band energies, 6 runs (12 atoms, 81 k-points, spin-polarised): from 5 s (bands at 1 k-point) to 68 s (bands at 320 k-points) on 16 vCPUs, summing to 3.1 min.", "BoltzTraP2, band interpolation and Boltzmann transport (12 atoms, 10 bands, 357 irreducible k-points): 7 s on 4 vCPUs (AMD EPYC).", "Together these used 51 vCPU-minutes."]}}